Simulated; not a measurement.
{"subject": "A step of wet etching: the Si–Si bond of SiH₃–SiH₃, attacked in water by HF with acetic acid, with 3 further water molecules", "context": "The cluster is a free molecule that stands for one site of silicon, with no lattice to hold it. The etchant is met in HF diluted with acetic acid. Clusters and etchants are crossed systematically, so this needn't be a workable etch, and one step's rate isn't a film's etch rate.", "cluster_smiles": "[SiH3:1][SiH3:2]", "etchant_smiles": "[FH:3].CC(O)=O", "numbered_atoms": "1 is the centre, 2 leaves it, and 3 or an atom like it attacks. Protons on N, O, S and halogens are free to move, so the names are of the starting forms.", "total_charge": 0, "method": {"search": "A learned potential (OrbMol-v2), with a correction for the solvent that we fitted to DFT, searched at random for the complexes, intermediates and saddles, with protons passing directly or by way of the other molecules. It kept only paths on which the named etchant breaks the named bond, though a water may bind the centre too, and which leave the cluster's other bonds whole. So an attack by another of the molecules, on another bond or on a capping group may be faster. Most of that search ran on a quicker network that we taught to copy the potential, which then refined the lowest. All structures are closed shells, so no path by way of radicals, or of the solid's own electrons and holes, was searched.", "structures_and_vibrations": "B3LYP-D4 in PySCF, in a C-PCM continuum of water with SMD's radii (but at least 2 Å for metals), then converged the lowest candidates, followed each saddle downhill to both its ends by relaxations in short steps, and gave the vibrations, by differences of its forces. Its basis is def2-SVP on H to F, and def2-TZVP on heavier atoms without the main groups' f functions, with diffuse functions on N, chalcogens and halogens. Every structure, vibration and energy here is from DFT or beyond. ", "energies": "Final energies are single points by PySCF, in the def2-TZVPD basis with density fitting, in SMD's continuum of water at 25 °C, with SMD18's radii for Br and I and at least 2 Å for each metal. Elements past Kr have def2's scalar-relativistic core potentials, and there is no other relativity, no spin–orbit coupling and no counterpoise correction. The second continuum is C-PCM, with 1.2 times the van der Waals radii (1.32 Å for H, and at least 2.4 Å for metals) and no surface tensions. The values in a vacuum are on the same structures. There most ions with two or more negative charges don't bind their last electrons, which only the basis holds in. CCSD(T) is a composite estimate of its basis limit in a vacuum, with ωB97M-V's solvation energy added: Hartree–Fock in quadruple zeta, MP2's correlation extrapolated from triple and quadruple zeta (both by PySCF), and Psi4's DLPNO-CCSD(T) less its local MP2 in triple zeta, with its normal cut-offs, but for a tight one on pairs and looser ones on triples. The bases are jun-cc-pV(n+d)Z for H, B to F and Al to Cl, cc-pwCVnZ for the d block, and aug-cc-pwCVnZ less its highest diffuse shell for the heavier p block, with core potentials from Cu on. The d block's outer cores and the heavier p block's d shells are correlated, and other cores are frozen. On 14 small reactions of ours, the local approximation was 0.014 eV (0.6% of their mean size) from canonical CCSD(T) on average, and at most 0.04 eV (3%), and bound every complex a little too weakly.", "charges_and_bond_orders": "Charges, Wiberg's bond orders (both in intrinsic atomic orbitals) and frontier levels are ωB97M-V's in SMD. Atoms are numbered by their lines in that point's own structure, and angles are in degrees.", "free_energies": "A free energy adds to each method's energy the zero-point and thermal terms of a rigid rotor and harmonic oscillator, with Grimme's free-rotor entropy for soft modes, at 1 mol/L. Each state is the lowest arrangement that was found for it, with no symmetry number or entropy of conformers, so values are for one bond. Changes of conformer and of hydrogen bonds, the moves of protons away from an intermediate's centre or within the reactants' and products' complexes, and a metal's uptake of water are all taken to be fast.", "barriers_and_rates": "The barrier is the largest rise in free energy along the path, from the separate reactants, their complex, or any intermediate that is reached before that rise's top. B3LYP-D4, with estimated thermal terms, judges which minima off the path are so reached. But where such a minimum seemed deep enough to raise the barrier, and its way in lay within about 30 kJ/mol of that top, ωB97M-V at 25 °C settles it for all methods. Every method's barrier is along the path that is lowest by ωB97M-V, which needn't be its own lowest. Rates are Eyring's, with no tunnelling or recrossing. The continuum is that of pure water at 25 °C at every temperature, which is a rough stand-in for a hot or concentrated bath, and its own entropy is counted in the energy. Bringing molecules together costs a gas's entropy here, so a barrier from the separate reactants probably grows too fast with temperature, by roughly 15 kJ/mol in 100 K, and these rates give no reliable activation energy."}, "known_errors": "These calculations missed their check against measurements, in every method. On 31 measured rates of molecules in water, ωB97M-V's barriers are 13 kJ/mol (17%) off on average, which is over a hundredfold in rate. It orders 49 of 53 clearly different pairs of molecules' rates rightly, but its differences are about as far off as the measured ones are large. Against 19 etch rates of Si, Ge and their compounds, each taken as one site's barrier, it's 27 kJ/mol (30%) off, and orders only 16 of 21 clear pairs rightly, so it doesn't predict selectivities. Its 22 activation energies are 30 kJ/mol (51%) too low on average. No molecule tested an oxidation, fluoride's attack on Si, or any bond of Si or Ge but Si–O, and nothing tested HfO₂, ZrO₂, a low-k film or any III–V compound but AlN. For Si–Si and Si–H bonds, ωB97M-V's barriers are 4 kJ/mol (5%) off on average against five etch rates of silicon, in baths with no oxidant. In our own tests, three new searches in place of the one, with an earlier and less thorough way of following them up, moved 102 barriers by 4 kJ/mol (6%) on average, 13 of them by over 10, and by at most 26. Converging and vibrating the structures again in a triple-zeta basis on every atom moved 21 smaller cases' barriers by 1.2 kJ/mol (1.4%) on average, and by at most 4. The forces leave out the grid's response. Adding it, on a finer grid, moved 34 structures' free energies by 0.3 kJ/mol on average (0.4% of a typical barrier), and by at most 3.", "separate_reactants": {"about": "The zero of every level is the cluster alone at 1 mol/L, and the etchant together with its waters at 1 mol/L, each in the continuum. That leaves out the coming together of C₂H₄O₂ and HF from a dilute bath, whose free energy is +5 kJ/mol by ωB97M-V at 1 mol/L, from three waters round each.", "cluster": {"centre": "Si1", "centre's_charge": 0.39, "centre's_neighbours": [{"atoms": "Si1–Si2", "group": "SiH₃, which leaves", "length_ang": 2.348, "bond_order": 1.01, "charge": 0.39}, {"atoms": "Si1–H3", "group": "H", "length_ang": 1.487, "bond_order": 0.96, "charge": -0.13, "angle_from_the_leaving_atom": 110}, {"atoms": "Si1–H4", "group": "H", "length_ang": 1.487, "bond_order": 0.96, "charge": -0.13, "angle_from_the_leaving_atom": 110}, {"atoms": "Si1–H5", "group": "H", "length_ang": 1.487, "bond_order": 0.96, "charge": -0.13, "angle_from_the_leaving_atom": 110}], "highest_filled_eV": -10.248, "lowest_empty_eV": 1.155}, "etchant_with_its_waters": {"molecules": "C₂H₄O₂ + HF + 3 H₂O", "highest_filled_eV": -10.749}}, "mechanism": "direct: no adduct of the new group was found to lie on the path", "lowest_path_found": [{"point": "the reactants' complex", "molecules": "C₂H₄O₂ + Si₂H₆ + HF + 3 H₂O", "free_energy_at_25_C_kJ_per_mol": {"ωB97M-V": 28.7, "PBE0-D3(BJ)": 30.0, "r²SCAN-D4": 29.2, "LC-ωPBE-D3(BJ)": 28.8, "CCSD(T)": 31.8, "ωB97M-V in C-PCM": 34.9}, "energy_without_thermal_terms_by_ωB97M-V_kJ_per_mol": -21.6, "centre": "Si1", "centre's_charge": 0.38, "centre's_neighbours": [{"atoms": "Si1–Si2", "group": "SiH₃, which leaves", "length_ang": 2.347, "bond_order": 1.01, "charge": 0.39}, {"atoms": "Si1–H11", "group": "H", "length_ang": 1.482, "bond_order": 0.96, "charge": -0.13, "angle_from_the_leaving_atom": 112}, {"atoms": "Si1–H12", "group": "H", "length_ang": 1.485, "bond_order": 0.97, "charge": -0.12, "angle_from_the_leaving_atom": 111}, {"atoms": "Si1–H13", "group": "H", "length_ang": 1.489, "bond_order": 0.96, "charge": -0.13, "angle_from_the_leaving_atom": 109}]}, {"point": "saddle 1", "what": "Between the two ends of its descents, Si1–F3 forms, Si1–Si2 breaks, H17 moves from F3 to O6, H24 moves from O9 to Si2, H25 moves from O7 to O10 and H27 moves from O10 to O9.", "unstable_mode_per_cm": "198i", "that_mode_mostly_changes": ["Si2–H24", "O9–H24"], "free_energy_at_25_C_kJ_per_mol": {"ωB97M-V": 103.1, "PBE0-D3(BJ)": 110.6, "r²SCAN-D4": 105.3, "LC-ωPBE-D3(BJ)": 118.7, "CCSD(T)": 114.0, "ωB97M-V in C-PCM": 109.4}, "energy_without_thermal_terms_by_ωB97M-V_kJ_per_mol": 68.2, "centre": "Si1", "centre's_charge": 1.0, "centre's_neighbours": [{"atoms": "Si1–Si2", "group": "SiH₃, which leaves", "length_ang": 3.306, "bond_order": 0.15, "charge": -0.13}, {"atoms": "Si1–F3", "group": "F", "length_ang": 1.666, "bond_order": 0.55, "charge": -0.59, "hydrogen_bonds_accepted": 1, "angle_from_the_leaving_atom": 166}, {"atoms": "Si1–H11", "group": "H", "length_ang": 1.47, "bond_order": 0.92, "charge": -0.16, "angle_from_the_leaving_atom": 77}, {"atoms": "Si1–H12", "group": "H", "length_ang": 1.476, "bond_order": 0.91, "charge": -0.16, "angle_from_the_leaving_atom": 65}, {"atoms": "Si1–H13", "group": "H", "length_ang": 1.47, "bond_order": 0.92, "charge": -0.17, "angle_from_the_leaving_atom": 87}], "other_changing_bonds": [{"atoms": "Si2–H24", "length_ang": 2.049, "bond_order": 0.34}, {"atoms": "O9–H24", "length_ang": 1.101, "bond_order": 0.55}, {"atoms": "O9–H27", "length_ang": 1.025, "bond_order": 0.66}, {"atoms": "O10–H27", "length_ang": 1.559, "bond_order": 0.18}], "other_imaginary_modes_counted_as_real_per_cm": ["48i"]}, {"point": "the products' complex", "molecules": "C₂H₄O₂ + SiH₅OF + SiH₄ + 2 H₂O", "free_energy_at_25_C_kJ_per_mol": {"ωB97M-V": -65.0, "PBE0-D3(BJ)": -35.7, "r²SCAN-D4": -46.2, "LC-ωPBE-D3(BJ)": -49.5, "CCSD(T)": -56.5, "ωB97M-V in C-PCM": -59.5}, "energy_without_thermal_terms_by_ωB97M-V_kJ_per_mol": -111.8, "centre": "Si1", "centre's_charge": 1.06, "centre's_neighbours": [{"atoms": "Si1–Si2", "group": "SiH₄, which leaves", "length_ang": 4.81, "bond_order": 0, "charge": 0.57}, {"atoms": "Si1–F3", "group": "F", "length_ang": 1.676, "bond_order": 0.53, "charge": -0.64, "hydrogen_bonds_accepted": 0}, {"atoms": "Si1–O8", "group": "OH₂", "length_ang": 2.323, "bond_order": 0.21, "charge": -0.75, "hydrogen_bonds_accepted": 0}, {"atoms": "Si1–H11", "group": "H", "length_ang": 1.47, "bond_order": 0.91, "charge": -0.19}, {"atoms": "Si1–H12", "group": "H", "length_ang": 1.474, "bond_order": 0.91, "charge": -0.19}, {"atoms": "Si1–H13", "group": "H", "length_ang": 1.475, "bond_order": 0.92, "charge": -0.18}]}], "barrier": {"at_25_C_kJ_per_mol": {"ωB97M-V": 103.1, "PBE0-D3(BJ)": 110.6, "r²SCAN-D4": 105.3, "LC-ωPBE-D3(BJ)": 118.7, "CCSD(T)": 114.0, "ωB97M-V in C-PCM": 109.4}, "range_over_the_methods_kJ_per_mol": 15.6, "that_range_as_percent_of_ωB97M-V's_barrier": 15, "by_ωB97M-V_it_runs": "from the separate reactants to saddle 1", "its_parts_by_ωB97M-V_kJ_per_mol": {"energy_in_a_vacuum": 95.8, "the_continuum": -27.6, "zero_point_energy": -5.4, "thermal_enthalpy": 5.0, "minus_T_times_entropy": 35.3}, "the_same_rise_by_the_structures'_B3LYP-D4_kJ_per_mol": 122.7}, "rates": [{"celsius": 25, "barrier_by_ωB97M-V_kJ_per_mol": 103.1, "log10_of_the_rate_per_second_with_1_mol_per_L_of_etchant_with_its_parts_together": {"ωB97M-V": -5.3, "PBE0-D3(BJ)": -6.6, "r²SCAN-D4": -5.7, "LC-ωPBE-D3(BJ)": -8.0, "CCSD(T)": -7.2, "ωB97M-V in C-PCM": -6.4}}, {"celsius": 80, "barrier_by_ωB97M-V_kJ_per_mol": 110.8, "log10_of_the_rate_per_second_with_1_mol_per_L_of_etchant_with_its_parts_together": {"ωB97M-V": -3.5, "PBE0-D3(BJ)": -4.6, "r²SCAN-D4": -3.8, "LC-ωPBE-D3(BJ)": -5.8, "CCSD(T)": -5.1, "ωB97M-V in C-PCM": -4.5}}], "net_reaction": {"about": "That bond's reaction with the neutral reagent, between separate molecules in the continuum with no explicit water, each at 1 mol/L but for water, which is pure. Against eight measured equilibria, ωB97M-V's net reactions are 28 kJ/mol (109%) too favourable for the four in which HF replaces a borate's OH, and 6 (47%) off on average for the rest. Against the NBS tables (Wagman et al., J. Phys. Chem. Ref. Data 11, Suppl. 2, 1982), ωB97M-V in SMD hydrates a lone HF 14 kJ/mol (43%) too weakly, and a water 4 kJ/mol (16%) too strongly, which by itself makes the side with HF too high.", "smiles": "F + [SiH3][SiH3] >> F[SiH3] + [SiH4]", "free_energy_at_25_C_kJ_per_mol": {"ωB97M-V": -116.2, "PBE0-D3(BJ)": -93.1, "r²SCAN-D4": -108.8, "LC-ωPBE-D3(BJ)": -101.3, "CCSD(T)": -111.1, "ωB97M-V in C-PCM": -117.5}, "energy_without_thermal_terms_by_ωB97M-V_kJ_per_mol": -111.5}, "other_saddles_or_held_points": {"about": "These are the structures' own B3LYP-D4 energies, with no thermal terms, above the reactants' complex. None is on the paths above.", "list": [{"between": ["the reactants' complex", "an adduct"], "is_a_saddle": true, "energy_kJ_per_mol": 61.6, "changing_bonds_ang": ["Si–F 2.35"]}, {"between": ["an intermediate with the bond broken and a new group on the centre", "an adduct"], "is_a_saddle": false, "energy_kJ_per_mol": 94.6, "changing_bonds_ang": ["Si–Si 3.82"]}, {"between": ["the products' complex", "an intermediate with the bond broken and a new group on the centre"], "is_a_saddle": true, "energy_kJ_per_mol": 98.8, "changing_bonds_ang": ["Si–H 1.89", "O–H 1.19", "O–H 1.41", "O–H 1.07"]}, {"between": ["the reactants' complex", "an intermediate with the bond broken and a new group on the centre"], "is_a_saddle": true, "energy_kJ_per_mol": 104.2, "changing_bonds_ang": ["Si–Si 3.67"]}]}, "starts_in_the_search": 8113, "series": ["Si–SiH₃, with H or SiH₃ on the centre, in which what changes is the number of SiH₃ groups on the centre", "Si–SiH₃, with H or OH on the centre, in which what changes is the number of OH groups on the centre", "Si–SiH₃, with H or F on the centre, in which what changes is the number of F groups on the centre", "MH₃–M′H₃, in which what changes is the elements M and M′", "Si–SiH₃, with H or NH₂ on the centre, in which what changes is the number of NH₂ groups on the centre", "SiH₃–SiH₃ with each etchant"], "structures_ang": {"the separate cluster": ["Si 0.959 0.636 -0.232", "Si -0.959 -0.636 0.233", "H 0.786 1.385 -1.506", "H 1.211 1.614 0.860", "H 2.148 -0.247 -0.360", "H -1.225 -1.594 -0.873", "H -0.777 -1.407 1.492", "H -2.143 0.249 0.387"], "the reactants' complex": ["Si 0.142 -2.211 -0.976", "Si 2.189 -2.124 0.168", "F 1.359 0.730 -2.364", "C -0.833 -0.897 3.048", "C -0.542 0.178 2.045", "O -1.624 0.696 1.494", "O 0.601 0.519 1.743", "O 1.277 2.054 -0.364", "O -1.357 1.046 -2.788", "O -1.414 2.460 -0.472", "H -0.736 -1.068 -0.631", "H 0.360 -2.230 -2.446", "H -0.565 -3.466 -0.602", "H 2.885 -0.830 -0.033", "H 3.073 -3.209 -0.341", "H 1.986 -2.346 1.622", "H 1.354 1.284 -1.485", "H -1.067 -1.821 2.492", "H 0.043 -1.078 3.682", "H -1.712 -0.641 3.655", "H -1.444 1.376 0.771", "H 0.408 2.509 -0.455", "H 1.110 1.463 0.417", "H -0.391 0.874 -2.782", "H -1.519 1.553 -3.598", "H -2.065 3.178 -0.452", "H -1.518 2.002 -1.348"], "saddle 1": ["Si 1.691 1.421 0.257", "Si -0.997 3.336 0.448", "F 3.230 0.783 0.282", "C 2.102 -3.808 -0.525", "C 2.322 -2.405 -0.056", "O 3.510 -1.906 -0.391", "O 1.511 -1.738 0.574", "O -4.363 0.822 -0.706", "O -1.754 0.529 -0.710", "O -1.203 -1.567 0.692", "H 1.098 1.037 1.546", "H 1.937 2.871 0.130", "H 1.071 0.820 -0.933", "H -0.525 4.452 -0.460", "H -0.343 3.749 1.749", "H -2.415 3.807 0.715", "H 3.563 -0.968 -0.098", "H 1.143 -4.188 -0.156", "H 2.928 -4.449 -0.180", "H 2.113 -3.823 -1.627", "H -2.760 0.637 -0.716", "H -4.717 1.017 -1.589", "H -4.612 1.589 -0.165", "H -1.337 1.449 -0.272", "H -0.229 -1.726 0.681", "H -1.437 -1.465 1.628", "H -1.527 -0.275 -0.118"], "the products' complex": ["Si 1.627 1.904 -0.234", "Si 1.366 -2.854 -0.887", "F 2.351 2.274 1.232", "C 0.009 -1.269 2.747", "C -0.809 -0.587 1.691", "O -1.060 0.682 1.953", "O -1.194 -1.151 0.667", "O 0.665 1.320 -2.266", "O -2.477 2.009 0.182", "O -1.714 0.154 -1.666", "H 1.379 0.468 -0.039", "H 0.463 2.808 -0.179", "H 2.710 2.286 -1.160", "H 0.351 -3.846 -0.457", "H 0.750 -1.865 -1.800", "H 1.936 -2.171 0.297", "H -1.608 1.144 1.235", "H 0.044 -2.350 2.570", "H -0.398 -1.052 3.745", "H 1.032 -0.860 2.710", "H -2.335 1.485 -0.641", "H 0.485 2.087 -2.832", "H 2.456 -3.563 -1.606", "H -2.027 2.854 0.025", "H -0.216 0.886 -2.126", "H -2.219 -0.384 -2.294", "H -1.567 -0.409 -0.866"]}, "run_times": ["search by a learned potential (OrbMol-v2) plus a model of solvation (27 atoms): 858 s on 32 vCPUs (AMD EPYC).", "convergence of saddles, with the descents to their ends, by B3LYP-D4 in C-PCM water, in PySCF, 6 runs (27 atoms): 502 to 1,937 s each on 8 vCPUs (AMD EPYC, Intel Xeon).", "relaxation of the lowest candidates by B3LYP-D4 in C-PCM water, in PySCF, 2 runs (27 atoms): 332 to 543 s each on 8 vCPUs (AMD EPYC, Intel Xeon).", "vibrations by B3LYP-D4 in C-PCM water, in PySCF, 4 runs (19 to 27 atoms): 214 to 854 s each on 16 vCPUs (AMD EPYC).", "search by a learned potential (OrbMol-v2) plus a model of solvation, 4 runs (2 to 8 atoms): 11 to 21 s each on 4 vCPUs (AMD EPYC).", "relaxation of the lowest candidates by B3LYP-D4 in C-PCM water, in PySCF, 5 runs (2 to 19 atoms): 12 to 205 s each on 4 vCPUs (AMD EPYC, Intel Xeon).", "vibrations by B3LYP-D4 in C-PCM water, in PySCF, 4 runs (2 to 8 atoms): 7 to 44 s each on 4 vCPUs (AMD EPYC).", "search by a learned potential (OrbMol-v2) plus a model of solvation (19 atoms): 799 s on 16 vCPUs (AMD EPYC).", "def2-TZVPD single points in PySCF, in four functionals in SMD water, and in ωB97M-V also in C-PCM and a vacuum, 8 runs (2 to 27 atoms): 11 to 1,153 s each on 4 vCPUs (AMD EPYC, Intel Xeon)."]}